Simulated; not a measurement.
{"formula": "V2Mo3", "space_group": "R-3m", "property": "relaxed structure and formation energy", "method": {"name": "r²SCAN", "program": "dft", "known_error": "On alloys and other crystals with few anions or none in our tests, it missed measured formation enthalpies by 0.05 eV per atom and volumes by 1.5% on average. Its competing phases and elements may have used one too. Put on one zero, their energies agreed within 0.13 meV per atom in nine of ten, but about one magnetic run in fifty ended in another state."}, "notes": ["A learned potential took the relaxation's first steps, and DFT finished it. No distortion of lower symmetry was looked for, except any that an order of spins or orbitals brings, so the crystal may be unstable against one.", "The hull is built from a list of measured and predicted phases of these elements, in the same method. Most of those were relaxed by a learned potential and then loosely by DFT, which in a few left the potential's cell as it was.", "In our tests the cohesive energies of 22 transition metals missed by 0.4 eV per atom on average, and a compound carries its elements' errors in proportion.", "The states at the Fermi level are averaged over about 0.1 eV.", "A label such as Mo1 counts that element's sites, in the structure's order.", "The formation energy is relative to bcc V and bcc Mo.", "Our list of phases has no other structure of this formula, so none was compared."], "values": {"formation_energy_eV_per_atom": -0.137, "energy_above_hull_meV_per_atom": 0, "cohesive_energy_eV_per_atom": 5.38, "band_gap_eV": 0.0, "states_at_fermi_level_per_eV_per_atom": 0.57, "unenhanced_sommerfeld_coefficient_mJ_per_K2_per_mol_of_atoms": 1.35, "density_g_per_cm3": 8.86, "volume_Å3_per_atom": 14.6, "magnetic_order": "none", "dimensions_of_bonding": 3, "is_polar": false, "nearest_neighbours_Å": {"Mo–Mo": 2.65, "V–Mo": 2.65}, "neighbours": {"V": "10 Mo (3 at 2.65, 4 at 2.67 and 3 at 3.09 Å) and 4 V (1 at 2.75 and 3 at 3.05 Å)", "Mo1": "6 V at 2.65 Å and 8 Mo (2 at 2.68 and 6 at 3.08 Å)", "Mo2": "7 Mo (3 at 2.65, 1 at 2.68 and 3 at 3.08 Å) and 7 V (4 at 2.67 and 3 at 3.09 Å)"}, "lowest_mixture_of_other_formulas": [{"formula": "V4Mo5", "space_group": "C2/m", "share_of_atoms": 0.6, "formation_energy_eV_per_atom": -0.135, "structure_is_from": "OQMD"}, {"formula": "VMo2", "space_group": "I4/mmm", "share_of_atoms": 0.4, "formation_energy_eV_per_atom": -0.131, "structure_is_from": "Alexandria"}], "energy_above_that_mixture_meV_per_atom": -4}, "structure": {"cell": {"a": 4.337, "c": 13.447}, "sites": [["V", "6c", 0, 0, 0.3978], ["Mo", "3a", 0, 0, 0], ["Mo", "6c", 0, 0, 0.1994]], "relaxed_in": "r²SCAN", "before_relaxation": {"source": "a calculated one from the Alexandria database", "space_group": "R-3m", "cell": {"a": 4.365, "c": 13.496}, "sites": [["V", "6c", 0, 0, 0.398], ["Mo", "3a", 0, 0, 0], ["Mo", "6c", 0, 0, 0.1997]]}}, "notes_on_the_results": {"notes": ["The relaxed crystal is itself among the listed phases, one from Alexandria.", "No lower state came from starting with parallel or opposed spins."]}, "run_times": {"relaxation_and_ground_state": ["The learned potential PET-OMat, first guess at the structure, which DFT may not use (5 atoms): 10 s on 4 vCPUs (AMD EPYC).", "r²SCAN single point, 10 runs: from 5 s (5 atoms, 8×8×8 k-mesh, light settings) to 14 s (10 atoms, 256 k-points, spin-polarised, light settings) on 4 vCPUs (AMD EPYC), summing to 98 s.", "r²SCAN single point, 2 runs (10 atoms, 256 k-points, spin-polarised, light settings): 8 to 14 s each on 16 vCPUs (AMD EPYC).", "r²SCAN relaxation (5 atoms, 675 k-points, 6 steps): 15 s on 4 vCPUs (AMD EPYC).", "r²SCAN relaxation (5 atoms, 1,600 k-points, 5 steps): 11 s on 16 vCPUs (AMD EPYC).", "r²SCAN single point with band energies (5 atoms, 675 k-points, bands at 292 k-points): 17 s on 4 vCPUs (AMD EPYC).", "Together these used 18 vCPU-minutes."]}}